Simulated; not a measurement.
{"formula": "NbOF3", "space_group": "Immm", "property": "effective masses", "method": {"name": "r²SCAN+rVV10 without spin–orbit coupling or phonons, as the bare bands' conductivity masses, averaged over each edge's carriers at 300 K", "program": "The DFT code and BoltzTraP2 26.3.1", "known_error": "We have no test on bands as narrow as its holes', whose masses depend strongly on the functional, and whose real carriers often hop as small polarons, while in our tests the electrons' masses of 12 semiconductors were 8% off HSE06's."}, "notes": ["The layers lie in the ab plane.", "A carrier's mass is the harmonic mean over directions.", "The distance to the next band is the least at one k-point, among the states within 0.1 eV of the edge.", "Values are capped at 50 mₑ. A heavier mass is only rough, and the interpolation's noise can make it far too light.", "Coordinates of k are in the reciprocal axes of the conventional cell.", "The remaining notes are on the crystal's structure and ground state.", "The gap of a halide in r²SCAN+rVV10 is typically 25 to 35% too narrow, by our tests."], "caution": "Some of these results are doubtful; see the notes after them.", "structure": {"cell": {"a": 3.825, "b": 4.063, "c": 8.119}, "sites": [["Nb", "2a", 0, 0, 0], ["O", "2b", 0, 0.5, 0.5], ["F", "2d", 0.5, 0, 0.5], ["F", "4i", 0, 0, 0.2316]], "relaxed_in": "r²SCAN+rVV10", "starting_structure": "a calculated one from the Materials Project"}, "values": {"electron_mass_mₑ": 0.55, "electron_masses_by_direction_mₑ": {"along a": 0.24, "along b": 0.76, "along c": "over 50"}, "electron_mass_within_layers_mₑ": 0.37, "electron_density_of_states_mass_mₑ": 1.9, "effective_density_of_conduction_states_at_300_K_per_cm3": 6.6e+19, "conduction_bottom_at": "Γ", "distance_to_the_next_conduction_band_eV": 1.17, "hole_mass_mₑ": 10, "hole_masses_by_direction_mₑ": {"along a": 5.9, "along c": 11, "along b": 37}, "hole_mass_within_layers_mₑ": 10, "hole_density_of_states_mass_mₑ": 15, "effective_density_of_valence_states_at_300_K_per_cm3": 1.5e+21, "valence_top_at": "near k = (0.33, 0, 1)", "distance_to_the_next_valence_band_eV": 0.03}, "ground_state": {"method": "r²SCAN+rVV10", "program": "dft", "energy_above_hull_meV_per_atom": 96, "magnetic_order": "none"}, "notes_on_the_results": {"notes": ["Electrons, whose edge lies at Γ: 0.24 mₑ along a, 0.76 along b and 95 along c, with a harmonic mean of 0.55. Within the layers the mass runs from 0.24 mₑ along a to 0.76 along b, with a harmonic mean of 0.37. Their density-of-states mass, with all bands and valleys, is 1.90 mₑ. At the edge's own wavevector, the next band lies 1.57 eV higher. Among the states within 0.1 eV of the edge, that vertical distance falls to about 1.17 eV.", "HSE06 puts the valence top at Γ, so the holes' masses may differ from these.", "The remaining notes are on the crystal's structure and ground state.", "The crystal lies 96 meV per atom above another structure of this formula, one from our own calculations in space group Cmcm."]}, "run_times": {"this_property": ["r²SCAN+rVV10 single point with band energies, 6 runs (5 atoms, 128 k-points): from 4 s (bands at 1 k-point) to 12 s (bands at 320 k-points) on 4 vCPUs (Intel Xeon), summing to 53 s.", "BoltzTraP2, band interpolation and Boltzmann transport (5 atoms, 4 bands, 648 irreducible k-points): 11 s on 4 vCPUs (Intel Xeon).", "Together these used 4.3 vCPU-minutes."]}}